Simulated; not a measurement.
{"formula": "Rb2LiRhF6", "space_group": "Fm-3m", "property": "refractive index and optical absorption", "method": {"name": "r²SCAN by independent particles, moved to HSE06's gap, without excitons, local fields, phonons or spin–orbit coupling", "program": "dft", "known_error": "In our tests on 54 crystals with direct gaps over 1.2 eV, it missed the refractive index measured below the gap by 3% on average, while Abbe numbers were about a quarter too high, and absorption near the edge was often only half the measured."}, "notes": ["If this gap lies between the filled and the empty d levels of Rh, excitations within that shell can absorb light far below it.", "The onsets share the error of HSE06's gap. In our tests on 13 compounds of Ru, Rh or Os without moments, to which it gave under 2.3 eV, HSE06's gap was always wider than the measured one, by 0.35 eV on average.", "The remaining notes are on the crystal's structure and ground state.", "In our tests on compounds of Rh, Ir, Pd, Pt or Au with oxygen or a halogen, the gap in r²SCAN was typically 30 to 50% narrower than HSE06's, which may itself be too wide."], "caution": "Some of these results are doubtful; see the notes after them.", "values": {"refractive_index_at_long_wavelengths": 1.58, "electronic_permittivity": 2.49, "refractive_index_at_589_nm": 1.59, "abbe_number": 63, "onset_of_direct_absorption_at_1_per_μm_eV": 4.64, "onset_above_band_gap_eV": 0.24, "onset_of_direct_absorption_at_10_per_μm_eV": 7.55, "direct_absorption_at_589_nm_per_μm": 0, "efficiency_of_an_ideal_solar_cell_0.5_μm_thick_by_direct_absorption_percent": 0.0}, "structure": {"cell": {"a": 8.216}, "sites": [["Rb", "8c", 0.25, 0.25, 0.25], ["Li", "4a", 0, 0, 0], ["Rh", "4b", 0.5, 0.5, 0.5], ["F", "24e", 0.2569, 0, 0]], "relaxed_in": "r²SCAN", "starting_structure": "a calculated one from the Materials Project"}, "ground_state": {"method": "r²SCAN", "program": "dft", "energy_above_hull_meV_per_atom": 0, "magnetic_order": "none"}, "notes_on_the_results": {"notes": ["Every transition is moved up by 1.89 eV, which makes the least direct gap 4.39 eV, as in HSE06. That is also its band gap.", "The transition across r²SCAN's least direct gap, at X, is forbidden or nearly so: its Kane energy 2|p|²/m is under 0.01 eV. No transition at that point up to 3.0 eV higher has a mean Kane energy of 1 eV.", "Up to 11 eV, the mean ε₂, smoothed by 0.1 eV, has peaks of 0.14 at 4.8 eV, 2.7 at 7.8 eV and 6.2 at 8.8 eV.", "Spin–orbit coupling, which is left out, narrows the band gap by 0.10 eV, and may move the onsets by as much."]}, "run_times": {"this_property": ["HSE06 single point (10 atoms, 4×4×4 k-mesh): 8 s on 16 vCPUs (AMD EPYC).", "r²SCAN single point with independent-particle optics (10 atoms, 5×5×5 k-mesh, 76 bands, k·p interpolation between the k-points): 19 s on 4 vCPUs (AMD EPYC).", "r²SCAN single point with independent-particle optics (10 atoms, 5×5×5 k-mesh, 1 k-point for the optics, 22 empty bands): 7 s on 4 vCPUs (AMD EPYC).", "Together these used 3.9 vCPU-minutes."]}}